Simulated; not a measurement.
{"title": "Cl* → Cl(g), at a surface In atom on InP(001)-2×4 with mixed dimers", "sort": "desorption of a radical", "process": "epitaxy on InP from the vapour, or its doping, pretreatment or contamination", "equation": "Cl* → Cl(g)", "surface": "InP(001)-2×4 with mixed dimers: one In–P dimer on a whole layer of paired In atoms. It is clean but for the reacting site. The site is the two atoms of one dimer (In and P), of which the first bears Cl and the second nothing. The step takes place at the first of those two atoms. In the equation, * marks a group on the surface.", "series": [{"series": "desorption of a radical, as the reaction changes (crystal: InP; face: (001)-2×4 with mixed dimers; cover of the other sites: none; other atom's group: nothing; at a surface In atom)", "what_changes": "the reaction", "here": "Cl* → Cl(g)"}, {"series": "desorption of a radical, as the crystal changes (reaction: Cl* → Cl(g); face: (001)-2×4 with mixed dimers; cover of the other sites: none; other atom's group: nothing)", "what_changes": "the crystal", "here": "InP, at a surface In atom"}, {"series": "desorption of a radical, as the face changes (reaction: Cl* → Cl(g); crystal: InP; cover of the other sites: none; other atom's group: nothing; at a surface In atom)", "what_changes": "the face", "here": "(001)-2×4 with mixed dimers"}], "method": {"slab": "The slab has 7 atomic layers, and was built at the bulk's r²SCAN+rVV10 lattice constants. Its lowest two layers are held, as is the underside's ending of H on three dangling bonds in four. The top's reconstruction and cover were chosen, and weren't tested against others. For this record DFT relaxed all but the 56 held atoms of the slab's 125 (In₅₀P₅₀H₂₄Cl), in a periodic cell of 16.65 by 16.65 Å at 90° (2.77 nm²) that is 25 Å high.", "dft": "Plane-wave PAW DFT in our DFT code, with a cutoff of 510 eV (around which the plane waves fade out), the single k-point (0.25, 0.25), Gaussian smearing of 0.02 eV and a dipole correction. Each gas is one molecule in a box, at the same cutoff. Structures were converged on r²SCAN+rVV10's own forces, to 0.03 eV/Å unless a doubt says otherwise, by our optimiser, in which a learned potential only chooses the next point. Each energy is then a single point with a search for lower electronic states, magnetic ones included. The values in HSE06-D3(BJ), rev-vdW-DF2, RPBE and ωB97M-V are such single points on r²SCAN+rVV10's structures, and not those methods' own minima or saddles. RPBE has no dispersion term, so can put a state that dispersion binds, as it does a large adsorbed molecule, far too high.", "search": "Where a state's sites or forms were searched, that was done with the potential PET-MAD (PET-MAD-S 1.6, learned from r²SCAN without spin), with D3(BJ) added. DFT relaxed the lowest few, and its lowest is given, passing over any that were seen to have split or swapped atoms. A lower form may exist.", "warnings": "The optimiser's points go through the program's interface for dynamics, which can warn of a trajectory's energy whenever the search jumps to an unrelated structure. A real change of electronic state at a given structure shows against its single point, and is then listed as a doubt."}, "known_errors": ["Too few measurements were found to check this sort of step. Against the measured barrier to methyl's desorption from GaAs(001), whose face and coverage needn't be ours, r²SCAN+rVV10 was 0.37 eV too low (19% of its size). On the same structures the error was 0.26 eV (13%) in HSE06-D3(BJ), 0.36 eV (18%) in rev-vdW-DF2, 0.74 eV (38%) in RPBE.", "On our structures, mostly of non-metals, VASP's single points repeated 133 of r²SCAN+rVV10's barriers to 0.008 eV on average (1% of their mean size), and 159 reaction energies to 0.012 eV (1%). A finer k-mesh moved such values by under 0.01 eV on average (under 1%), and by 0.17 eV at most.", "Energies are electronic ones, extrapolated to no smearing, with no zero-point, thermal or entropy terms and no spin–orbit coupling. They hold for this slab and coverage, and the slab's size wasn't varied for this case."], "values": [{"quantity": "desorption energy", "definition": "The energy that it takes to break the In–Cl bond and carry the radical to the gas, with the surface relaxed before and after. No path between the two was calculated.", "eV": {"r²SCAN+rVV10": 2.81, "HSE06-D3(BJ)": 2.7, "rev-vdW-DF2": 2.78, "RPBE": 2.63}, "agreement": "The slab's 3 methods with dispersion agree on the sign, and span 0.11 eV, or 4% of r²SCAN+rVV10's value. RPBE, without dispersion, has the same sign as r²SCAN+rVV10."}], "states": {"about": "All of these are r²SCAN+rVV10's, unless a key names another method. An atom's number is its place in the cell, and a bonded neighbour is any atom within about 1.3 times the sum of the covalent radii, which at a saddle can be a mere contact. Atoms' moments are Hirshfeld's. A slab's gap and edges are those of the whole thin slab at its k-points, surface states and underside included, so they aren't the material's own. Those points omit Γ, so they can overstate even the slab's gap, and serve only to compare states. The dipole is the whole cell's, and is positive where its positive end is on top.", "each": [{"state": "the surface before", "formula": "In₅₀P₅₀H₂₄Cl", "forms_relaxed_by_dft": 2, "bonded_neighbours_Å": {"In2": "Cl125 2.39, P3 2.59, In11 2.94, In10 2.98", "Cl125": "In2 2.39"}, "bader_charges_e": {"In2": 0.74, "Cl125": -0.64}, "moments_muB": {"cell": 1.0, "In10": 0.18, "In2": 0.14, "In11": 0.14}, "gap_eV": {"r²SCAN+rVV10": 0.35, "HSE06-D3(BJ)": 0.57}, "band_edges_from_the_vacuum_eV": {"r²SCAN+rVV10": {"highest_filled": -5.17, "lowest_empty": -4.82}, "HSE06-D3(BJ)": {"highest_filled": -5.28, "lowest_empty": -4.7}}, "dipole_e_Å": -0.54, "positions_Å": "In2 8.40 7.48 15.91; P3 8.39 10.07 15.87; In10 6.18 6.29 14.32; In11 10.59 6.32 14.32; Cl125 8.32 6.80 18.20"}, {"state": "the surface after", "formula": "In₅₀P₅₀H₂₄", "forms_relaxed_by_dft": 2, "bonded_neighbours_Å": {"In2": "P3 2.56, In11 2.82, In10 2.82"}, "bader_charges_e": {"In2": 0.45}, "gap_eV": {"r²SCAN+rVV10": 1.38, "HSE06-D3(BJ)": 1.7}, "band_edges_from_the_vacuum_eV": {"r²SCAN+rVV10": {"highest_filled": -4.67, "lowest_empty": -3.29}, "HSE06-D3(BJ)": {"highest_filled": -4.77, "lowest_empty": -3.07}}, "dipole_e_Å": 0.25, "positions_Å": "In2 8.38 7.44 15.47; P3 8.39 9.98 15.83; In10 6.03 6.27 14.45; In11 10.75 6.30 14.44"}, {"state": "Cl in the gas", "formula": "Cl", "bonded_neighbours_Å": {"Cl1": "none"}, "bader_charges_e": {"Cl1": 0.0}, "moments_muB": {"molecule": 1.0, "Cl1": 1.0}}]}, "run_times": ["relaxations with the learned potential PET-MAD and D3(BJ), 2 runs (124 to 125 atoms): 32 to 37 s each on 8 vCPUs (AMD EPYC).", "r²SCAN+rVV10 relaxation in our DFT code, with the learned potential PET-MAD choosing the steps, 4 runs (124 to 125 atoms): 167 to 1,892 s each on 16 vCPUs (Intel Xeon).", "r²SCAN+rVV10 single point in our DFT code, with a search for lower electronic states, 4 runs (124 to 125 atoms): 170 to 526 s each on 16 vCPUs (AMD EPYC, Intel Xeon).", "rev-vdW-DF2 single point in our DFT code, with a search for lower electronic states, 2 runs (124 to 125 atoms): 547 to 613 s each on 16 vCPUs (AMD EPYC 9755, Intel Xeon).", "RPBE single point in our DFT code, with a search for lower electronic states, 2 runs (124 to 125 atoms): 183 to 599 s each on 16 vCPUs (AMD EPYC 9755, Intel Xeon).", "HSE06-D3(BJ) single point in our DFT code, with a search for lower electronic states (125 atoms): 1,368 s on 32 vCPUs (AMD EPYC 9755).", "HSE06-D3(BJ) single point in our DFT code, with a search for lower electronic states (124 atoms): 882 s on 16 vCPUs (AMD EPYC 9R45).", "a run of our DFT code that needed more memory (124 atoms): 896 s on 16 vCPUs (AMD EPYC).", "ωB97M-V single point in our DFT code, with a search for lower electronic states (124 atoms): 3,692 s on 32 vCPUs (Intel Xeon).", "r²SCAN+rVV10 relaxation of a molecule in our DFT code, with the learned potential PET-MAD choosing the steps (1 atoms): 79 s on 8 vCPUs (AMD EPYC).", "r²SCAN+rVV10 single point of a molecule in our DFT code, with a search for lower electronic states (1 atoms): 112 s on 8 vCPUs (AMD EPYC).", "rev-vdW-DF2 single point of a molecule in our DFT code, with a search for lower electronic states (1 atoms): 89 s on 8 vCPUs (AMD EPYC).", "RPBE single point of a molecule in our DFT code, with a search for lower electronic states (1 atoms): 29 s on 8 vCPUs (AMD EPYC).", "HSE06-D3(BJ) single point of a molecule in our DFT code, with a search for lower electronic states (1 atoms): 28 s on 8 vCPUs (AMD EPYC).", "ωB97M-V single point of a molecule in our DFT code, with a search for lower electronic states (1 atoms): 81 s on 8 vCPUs (AMD EPYC)."]}